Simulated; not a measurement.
{"formula": "Cd(OH)Cl", "space_group": "P6_3mc", "property": "Pockels effect", "method": {"name": "r²SCAN perturbation theory for χ⁽²⁾, the Raman tensors and the Born charges, and r²SCAN+rVV10 finite displacements for the vibrations at Γ, in a clamped cell at 0 K and at low optical frequency", "program": "The DFT code, with our own scripts for combining those by Veithen, Gonze and Ghosez's formula", "known_error": "In our tests on ten bulk crystals with gaps over 1.5 eV in r²SCAN, a main entry was typically 16% from the measured one and 0.6 to 1.3 times it, but three or four times off against films of AlN and GaN, and other entries were rougher."}, "notes": ["r is in Voigt's notation, with x along a and z along c. Symmetry gives the entries that aren't listed, and all change sign in the inverted crystal.", "Each largest value is over all polarisations of the light and directions of the field. The field's sense, which isn't given, is the one that makes r positive, and its parts' signs follow that.", "A field E changes the refractive index n by −n³rE/2.", "The groups that contain hydrogen are held in one orientation here. In a real crystal such groups often turn or are disordered, which can average their share of the effect away.", "The remaining notes are on the crystal's structure and ground state.", "The gap in r²SCAN+rVV10 is typically 20 to 30% too narrow, by our tests."], "values": {"largest_r_pm_per_V": 5.78, "largest_n3r_pm_per_V": 33.8, "largest_n3r_over_the_permittivity_along_the_field_pm_per_V": 5.66, "of_the_largest_r": {"light_polarised": "along c", "field": "along c", "electrons_part_pm_per_V": 1.39, "ions_part_pm_per_V": 4.39, "clamped_permittivity_along_the_field": 5.98, "vibrations_that_give_most": [{"frequency_cm-1": 187, "part_pm_per_V": 4.59, "kinetic_energy": "66% on Cl and 29% on Cd"}]}, "r_pm_per_V": {"r33": -5.78, "r51": 0.82, "r13": 0.05}, "electrons_parts_pm_per_V": {"r33": -1.39, "r51": 0.28, "r13": 0.27}, "ions_parts_pm_per_V": {"r33": -4.39, "r51": 0.54, "r13": -0.22}, "refractive_indices_for_light_polarised": {"across c": 1.864, "along c": 1.802}}, "structure": {"cell": {"a": 3.674, "c": 10.079}, "sites": [["Cd", "2b", "1/3", "2/3", 0], ["O", "2a", 0, 0, 0.0773], ["H", "2a", 0, 0, 0.1735], ["Cl", "2b", "1/3", "2/3", 0.3311]], "relaxed_in": "r²SCAN+rVV10", "starting_structure": "a measured one from the Crystallography Open Database"}, "ground_state": {"method": "r²SCAN+rVV10", "program": "dft", "energy_above_hull_meV_per_atom": 0, "magnetic_order": "none"}, "notes_on_the_results": {"notes": ["The electrons' response keeps r²SCAN's own gap, which is about 3.2 eV on its k-mesh, though a mesh can miss the band edges. The cell is clamped, as above its acoustic resonances, so the part that a piezoelectric strain adds is left out.", "The product n³r is largest for about the same light and field as r.", "The ratio of n³r to the clamped permittivity along the field is largest for about the same light and field as r."]}, "run_times": {"this_property": ["r²SCAN DFPT Raman tensors and χ⁽²⁾ with their ground state (8 atoms, 50 k-points, 192-point k-mesh for the density and further k-points of its own for the field's response): 41 s on 16 vCPUs (AMD EPYC).", "r²SCAN+rVV10 finite-difference Γ-point phonons with their ground state (8 atoms, 108 k-points): 19 s on 16 vCPUs (AMD EPYC).", "r²SCAN DFPT permittivity and Born charges with their ground state (8 atoms, 108 k-points, further k-points of its own for the field's response): 15 s on 4 vCPUs (AMD EPYC).", "Together these used 17 vCPU-minutes."]}}